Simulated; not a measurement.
{"formula": "La6Fe", "space_group": "Pnma", "property": "Bader charges", "method": {"name": "r²SCAN, with Bader's analysis of the density", "program": "our DFT code", "known_error": "In our tests on over 100 crystals, our DFT code's and VASP's mean charges of an element differed by 0.01 e in the median, and by about 0.3 e at most, in perchlorates, where our DFT code's match a calculation with all the electrons."}, "notes": ["Sites are numbered by element in the order of the structure's list, and are given only where an element's atoms differ by 0.05 e or more.", "A Bader charge is not an oxidation state: in a salt it's usually smaller, and in an alloy it also counts how the atoms share the space.", "Our own script averages the atoms' charges, and gives any maximum of the density on a bond between two like atoms of a non-metal or metalloid to those atoms.", "Electrons between the atoms, as in an electride, count as an atom's unless the density has a maximum there.", "The remaining notes are on the crystal's structure and ground state.", "r²SCAN puts the magnetic metals Cr, Fe and Co too low in energy beside many of their compounds, so one that has been made can seem unstable, most of all where that element is among its competing phases.", "r²SCAN can give a metal moments that are too large, or that the real one lacks, and can choose the wrong order."], "structure": {"cell": {"a": 12.593, "b": 11.598, "c": 6.749}, "sites": [["La", "4c", 0.0075, 0.25, 0.239], ["La", "4c", 0.241, 0.25, 0.5943], ["La", "8d", -0.0019, 0.5757, 0.2466], ["La", "8d", 0.2482, 0.5864, 0.5767], ["Fe", "4c", 0.3923, 0.25, 0.9174]], "relaxed_in": "r²SCAN", "starting_structure": "a calculated one from the Alexandria database"}, "values": {"mean_charges_e": {"La": 0.28, "Fe": -1.68}, "charges_of_unlike_sites_e": {"La1": 0.27, "La2": 0.35, "La3": 0.24, "La4": 0.29}, "mean_basin_volumes_Å3": {"La": 36.6, "Fe": 26.6}}, "ground_state": {"method": "r²SCAN", "program": "our DFT code", "energy_above_hull_meV_per_atom": 102, "magnetic_order": "ferromagnetic"}, "run_times": {"this_property": ["Our DFT code, r²SCAN single point with Bader charges (28 atoms, 96 k-points, spin-polarised): 7.4 min on 16 vCPUs (Intel Xeon)."]}}